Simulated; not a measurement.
{"formula": "Rb2BaCaBr6", "space_group": "P2_1/c", "property": "Bader charges", "method": {"name": "r²SCAN+rVV10, with Bader's analysis of the density", "program": "our DFT code", "known_error": "In our tests on over 100 crystals, our DFT code's and VASP's mean charges of an element differed by 0.01 e in the median, and by about 0.3 e at most, in perchlorates, where our DFT code's match a calculation with all the electrons."}, "notes": ["A Bader charge is not an oxidation state: in a salt it's usually smaller, and in an alloy it also counts how the atoms share the space.", "Our own script averages the atoms' charges, and gives any maximum of the density on a bond between two like atoms of a non-metal or metalloid to those atoms.", "The remaining notes are on the crystal's structure and ground state.", "The gap of a halide in r²SCAN+rVV10 is typically 25 to 35% too narrow, by our tests."], "values": {"mean_charges_e": {"Rb": 0.85, "Ba": 1.56, "Ca": 1.57, "Br": -0.81}, "mean_basin_volumes_Å3": {"Rb": 29.7, "Ba": 27.9, "Ca": 13.7, "Br": 45.2}}, "structure": {"cell": {"a": 7.795, "b": 8.444, "c": 13.774, "beta": 123.91}, "sites": [["Rb", "4e", 0.2843, 0.0849, 0.7523], ["Ba", "2a", 0, 0, 0], ["Ca", "2d", 0.5, 0, 0.5], ["Br", "4e", 0.1469, 0.0359, 0.2642], ["Br", "4e", 0.2537, 0.6802, 0.0569], ["Br", "4e", 0.3903, 0.2056, 0.0605]], "relaxed_in": "r²SCAN+rVV10", "starting_structure": "a calculated one from the Alexandria database"}, "ground_state": {"method": "r²SCAN+rVV10", "program": "our DFT code", "energy_above_hull_meV_per_atom": 43, "magnetic_order": "none"}, "run_times": {"this_property": ["Our DFT code, r²SCAN+rVV10 single point with Bader charges (20 atoms, 60 k-points): 19 s on 16 vCPUs (AMD EPYC)."]}}